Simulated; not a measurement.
{"formula": "Ra2VCl6", "space_group": "P2_1/c", "property": "magnetic ground state among collinear orders", "method": {"name": "r²SCAN+U+rVV10 (U = 1 eV on V)", "program": "dft", "known_error": "On oxides and halides with a U in our tests, it told rightly whether a magnet has a net moment or is an antiferromagnet in 158 of 184, missed measured ordered moments by 0.3 μB on average, and gave an order to 10 of 11 that really have none."}, "notes": ["The moments are spins alone, and a site's is that within a sphere whose radius is about 0.4 of its atom's shortest bond.", "The values with spin–orbit coupling rest on a further run, with no atom moved and the spins started along c. All the others leave it out.", "Nearly all the compounds of Ra from which the hull is built are copies of like elements' compounds, so a missing competing phase is likelier than usual.", "In our tests on five chlorides and bromides, the gap in r²SCAN with a U was up to 1.5 eV too narrow."], "caution": "Some of these results are doubtful; see the notes after them.", "structure": {"cell": {"a": 6.976, "b": 6.915, "c": 12.043, "beta": 125.27}, "sites": [["Ra", "4e", 0.2541, 0.0221, 0.7509], ["V", "2a", 0, 0, 0], ["Cl", "4e", 0.2103, -0.0036, 0.2484], ["Cl", "4e", 0.2457, 0.7301, 0.0184], ["Cl", "4e", 0.2892, 0.2278, 0.0205]], "relaxed_in": "r²SCAN+U+rVV10 (U = 1 eV on V)", "starting_structure": "a guess, made by putting other elements into another crystal's structure, with its cell estimated from like compounds, by learned potentials and a fit to DFT's volumes"}, "values": {"magnetic_order": "antiferromagnetic", "kind_of_order_is_decided_in_this_method": true, "net_moment_μB_per_formula_unit": 0.0, "site_moments_μB": {"V": [2.44, -2.44]}, "with_spin_orbit": {"sizes_of_spin_moments_μB": {"V": 2.44}}, "without_it_on_the_same_k_points": {"sizes_of_spin_moments_μB": {"V": 2.44}}, "list_of_orders": [{"order": "spins opposed in all of the V–V pairs at 6.92 Å, half at 6.95 Å and all at 6.98 Å", "energy_meV_per_magnetic_atom": -1.7}, {"order": "the ground state's order (spins opposed in none of the V–V pairs at 6.92 Å, all at 6.95 Å and none at 6.98 Å)", "energy_meV_per_magnetic_atom": -1.7}, {"order": "spins opposed in all of the V–V pairs at 6.92 Å, half at 6.95 Å and none at 6.98 Å", "energy_meV_per_magnetic_atom": -1.3}, {"order": "spins opposed in none of the V–V pairs at 6.92 Å, half at 6.95 Å and all at 6.98 Å", "energy_meV_per_magnetic_atom": -1.2}, {"order": "parallel spins", "energy_meV_per_magnetic_atom": 0}]}, "ground_state": {"method": "r²SCAN+U+rVV10", "program": "dft", "energy_above_hull_meV_per_atom": 0}, "notes_on_the_results": {"notes": ["By their coarse meshes of k-points, the list's energies can be several meV off.", "The crystal's relaxation moved far from the starting structure.", "Spins are parallel out to 6.92 Å, and opposed in all of the V–V pairs at 6.95 Å and in none at 6.98 Å. The spins form alternating (001) layers, 4.9 Å apart. With its spins parallel, the net moment is 3.00 μB per formula unit, which counts the spin outside the spheres too.", "This is the lowest state found from nine collinear starts. The list's distances and energies, per V, are from rougher runs with fewer k-points, on the structure relaxed from parallel spins. With the full k-points, and relaxed only where that promised a gain, this state lies 1.7 meV per V below parallel spins. Relaxing this order promised next to no gain, so its structure is the one to which the parallel start relaxed. The list leaves out further states, from −0.9 up."]}}